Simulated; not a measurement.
{"formula": "FrLi2Cl3", "space_group": "Pbcn", "property": "relaxed structure and formation energy", "method": {"name": "r²SCAN+rVV10", "program": "dft", "known_error": "On compounds with a large volume per atom in our tests, it missed measured formation enthalpies by 0.06 eV per atom and volumes by 1.7% on average."}, "notes": ["A learned potential took the relaxation's first steps, and DFT finished it. No distortion of lower symmetry was looked for, except any that an order of spins or orbitals brings, so the crystal may be unstable against one.", "The values with spin–orbit coupling rest on a further run, with no atom moved. All the others leave it out.", "The hull is built from a list of measured and predicted phases of these elements, in the same method. Most of those were relaxed by a learned potential and then loosely by DFT, which in a few left the potential's cell as it was.", "A label such as Cl1 counts that element's sites, in the structure's order.", "The formation energy is relative to bcc Fr (a calculated form, as the solid has never been made), bcc Li and Cl₂ molecules.", "Nearly all the compounds of Fr from which the hull is built are copies of like elements' compounds, so a missing competing phase is likelier than usual.", "Francium has no stable isotope, so this crystal is radioactive.", "The gap of a halide in r²SCAN+rVV10 is typically 25 to 35% too narrow, by our tests."], "structure": {"cell": {"a": 12.375, "b": 7.36, "c": 6.788}, "sites": [["Fr", "4c", 0, 0.1846, 0.25], ["Li", "8d", 0.1859, 0.3544, 0.741], ["Cl", "4c", 0, 0.6752, 0.25], ["Cl", "8d", 0.2539, 0.3975, 0.0611]], "relaxed_in": "r²SCAN+rVV10", "before_relaxation": {"source": "a guess, made by putting other elements into another crystal's structure, with its cell estimated from like compounds, by learned potentials and a fit to DFT's volumes", "space_group": "Pbcn", "cell": {"a": 12.556, "b": 7.482, "c": 6.87}, "sites": [["Fr", "4c", 0, 0.1919, 0.25], ["Li", "8d", 0.1853, 0.3575, 0.7437], ["Cl", "4c", 0, 0.6836, 0.25], ["Cl", "8d", 0.2499, 0.392, 0.0661]]}}, "values": {"formation_energy_eV_per_atom": -2.178, "energy_above_hull_meV_per_atom": 0, "band_gap_eV": 5.89, "gap_is_direct": true, "least_direct_gap_eV": 5.89, "density_g_per_cm3": 3.69, "volume_Å3_per_atom": 25.76, "magnetic_order": "none", "formation_energy_with_spin_orbit_eV_per_atom": -2.178, "band_gap_with_spin_orbit_eV": 5.82, "least_direct_gap_with_spin_orbit_eV": 5.82, "dimensions_of_bonding": 3, "is_polar": false, "nearest_neighbours_Å": {"Li–Cl": 2.31, "Fr–Cl": 3.55}, "neighbours": {"Fr": "10 Cl at 3.55 to 3.92 Å and 2 Li at 3.90 Å", "Li": "4 Cl (1 at 2.31, 1 at 2.34 and 2 at 2.35 Å) [LiCl₄ tetrahedron, angles 103 to 118°]", "Cl1": "2 Li at 2.31 Å (169° apart) and 4 Fr (2 at 3.55, 1 at 3.61 and 1 at 3.75 Å)", "Cl2": "3 Li (1 at 2.34 and 2 at 2.35 Å) and 3 Fr (1 at 3.74, 1 at 3.75 and 1 at 3.92 Å)"}, "lowest_mixture_of_other_formulas": [{"formula": "FrLiCl2", "space_group": "C2/c", "share_of_atoms": 0.667, "formation_energy_eV_per_atom": -2.199, "structure_is_by_analogy": true}, {"formula": "LiCl", "space_group": "Fm-3m", "share_of_atoms": 0.333, "formation_energy_eV_per_atom": -2.126, "structure_is_from": "the Materials Project"}], "energy_above_that_mixture_meV_per_atom": -3}, "notes_on_the_results": {"notes": ["Through its 4 Cl, Li shares corners with 7 Li (Li–Cl–Li 117 to 169°). That count leaves out Fr.", "Another structure of this formula, one built by analogy with a form of CsLi₂Cl₃, in space group I4/mmm, lies 9 meV per atom above the crystal.", "The relaxed crystal is itself among the listed phases, one built by analogy with a form of CsLi₂Cl₃.", "No moments survive from a start with parallel spins.", "The band gap is direct, at Γ."]}, "run_times": {"relaxation_and_ground_state": ["The learned potential PET-MAD, first guess at the structure, which DFT may not use (24 atoms): 10 s on 4 vCPUs (Intel Xeon).", "r²SCAN+rVV10 single point, 2 runs (24 atoms): 13 s (64 k-points) and 34 s (18 k-points, spin-polarised) on 16 vCPUs (Intel Xeon).", "r²SCAN+rVV10 single point (24 atoms, 12 k-points): 29 s on 4 vCPUs (Intel Xeon).", "r²SCAN+rVV10 relaxation (24 atoms, 18 k-points, 5 steps): 61 s on 16 vCPUs (Intel Xeon).", "r²SCAN+rVV10 single point with band energies, 3 runs (24 atoms, 18 k-points): from 14 s (bands at 54 k-points) to 22 s (bands at 6 k-points) on 16 vCPUs, summing to 55 s.", "r²SCAN+rVV10+SOC single point with band energies (24 atoms, 12 k-points, bands at 13 k-points): 1.8 min on 16 vCPUs (AMD EPYC).", "Together these used 75 vCPU-minutes."]}}